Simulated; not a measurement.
{"material": "amorphous SiO₂/largely crystalline HfO₂ with an oxide layer of 75% Sr and 25% B", "family": "dipole layers between amorphous silica and largely crystalline hafnia", "design": {"dopant": "B", "codopant": "Sr", "share": 75}, "added_cations_1e14_per_cm2": {"B": 1.81, "Sr": 5.44}, "method": "Learned potentials made this structure. NEP89 quenched the two films, and PET-MAD relaxed them, and then, with every mass set to 25 u, melted the middle of the stack at 5000 K, held it at 3200 K for 4.5 ps, cooled it to 1400 K in 9 ps and then to 100 K, and relaxed it. r²SCAN at 500 eV (PAW, Γ point, dipole correction) then relaxed it for up to 12 steps, towards 0.12 eV/Å. Atoms tagged 0 stayed where the potentials put them, and those tagged 2 moved as one body. The undoped stacks' and crystalline oxides' values were calculated beforehand in the DFT code, with the same PAW files. A threshold shift is the vacuum step of a blank, which is the same stack with a layer of HfO₂, less this stack's.", "check_against_measurements": "This method missed its check: for six elements, differences between mean shifts were 0.32 V off, where 0.25 was allowed and predicting no change gives 0.44. That supports a large change's direction, and not its size. The other quantities are unchecked. No measured shift was compared for B. Measured with Sr alone, in other stacks: the most negative of five caps of unknown dose (Kirsch et al., Applied Physics Letters, 2008), whose shifts were 0.25 to 0.6 V in size (Sivasubramani et al., VLSI Symposium 2007).", "limits": "There is no silicon channel, gate metal or fixed charge, and the layer was put at the interface by hand. The potentials have no explicit long-range electrostatics. PET-MAD's energies favour large dipoles more than r²SCAN's do, so it probably exaggerates differences between layers. The slab's free faces can set its gap. The melt's height is fixed by an assumed volume for each oxide, which the added thickness mostly repeats.", "note": "This is one small glass. Its step scatters from glass to glass by 0.6 to 1.2 V, depending on the layer, so only the mean of many is a prediction. A state's shares are as the DFT code divides it among the atoms, and another division would give other shares.", "zero_of_the_shifts": "The blank only adds HfO₂ to HfO₂, which should shift nothing, yet its vacuum step lies 0.26 ± 0.05 V from that of the stack with no layer, for an unknown cause. So the zero of these shifts is unsure by about that much, and those from the blank were mostly more negative than the measured ones.", "threshold_shift_of_all_cells_V": {"mean": -0.932, "standard_error": 0.089, "cells": 127, "mean_from_the_stack_with_no_layer": -0.661}, "r2SCAN": {"vacuum_step_hafnia_less_silica_eV": -0.818, "slab_gap_eV": 3.973, "highest_filled_state_shares": {"O": 0.93, "Si": 0.0, "Hf": 0.05, "Sr": 0.02, "B": 0.01}, "lowest_empty_state_shares": {"O": 0.42, "Si": 0.0, "Hf": 0.57, "Sr": 0.0, "B": 0.0}, "threshold_shift_V": -0.237, "largest_force_left_eV_per_angstrom": 0.105, "dopants": {"B": {"effective_coordination_number": 2.84, "oxygen_bond_angstrom": 1.368, "share_of_its_oxygens_on_Si": 0.0, "share_of_its_oxygens_on_Hf": 0.67}, "Sr": {"effective_coordination_number": 4.94, "oxygen_bond_angstrom": 2.512, "share_of_its_oxygens_on_Si": 0.64, "share_of_its_oxygens_on_Hf": 0.32}}, "Si_O_Si_bridges": 43, "oxygens_on_one_Si": 10, "O_O_bonds": 0}, "structure_from_the_learned_potentials": {"cell_angstrom": [10.5, 10.5, 29.0], "elements": "O Si O O O Si Si Si Si O O Si O O Si O O Si O O O Si O O O O O Si Si Si O O O O O Si O Si O Si O O O Si Si O O O Si Si O O Si O Si O O O O O O Si O O Si O O O O O O Si Hf O O Hf O Hf O Hf O O Hf O Hf O O O O O Hf Hf Hf O O Hf O O O Hf O Hf O Hf O O O O Hf Hf Hf Hf O Hf O O O Hf O O O O O Hf O Hf O O O O Hf O O O O Hf O O O O O Hf O O O Sr O Sr O O Sr O Sr Sr O O B O O B Sr", "tags": "00010110100001111010110111100011010001011100000110011110100001100101011122221121112222111111222122112222111122111222211221212211111221112122221111111111111111111", "positions_angstrom": [[9.705, 2.914, 5.355], [5.353, 4.503, 6.766], [2.316, 9.972, 5.88], [3.509, 3.52, 11.527], [0.91, 6.389, 7.696], [10.2, 6.761, 10.942], [5.543, 0.157, 11.979], [0.956, 6.766, 6.097], [4.075, 6.037, 13.374], [6.154, 0.969, 7.962], [7.594, 1.298, 5.794], [10.492, 2.656, 8.506], [0.578, 3.699, 7.41], [3.764, 7.43, 14.25], [4.747, 2.743, 10.896], [1.076, 6.984, 10.087], [1.788, 10.059, 10.573], [9.18, 1.547, 6.132], [5.107, 10.356, 10.399], [6.654, 5.392, 6.387], [0.557, 2.548, 15.347], [3.586, 9.024, 13.954], [1.204, 1.643, 8.884], [10.476, 9.552, 12.867], [8.705, 8.088, 14.201], [5.03, 1.711, 12.145], [6.055, 3.719, 10.667], [7.882, 5.614, 7.392], [3.874, 9.891, 6.417], [2.011, 6.292, 8.882], [8.902, 7.645, 10.515], [6.541, 6.346, 10.079], [5.508, 2.968, 6.249], [3.105, 5.992, 12.024], [10.183, 0.298, 5.782], [0.75, 9.684, 6.346], [4.953, 0.424, 5.714], [7.568, 7.603, 9.523], [9.308, 1.839, 7.731], [2.463, 4.721, 11.248], [9.896, 0.055, 10.081], [1.071, 4.13, 11.803], [0.666, 5.363, 5.274], [6.073, 1.426, 6.396], [3.725, 6.947, 6.579], [9.153, 5.271, 6.548], [5.13, 4.514, 8.387], [2.417, 4.916, 9.63], [10.001, 3.827, 11.363], [10.303, 4.247, 6.089], [4.221, 5.457, 6.122], [9.843, 3.097, 9.891], [0.792, 0.094, 9.373], [6.981, 9.024, 9.65], [6.328, 4.823, 9.499], [3.804, 10.355, 7.981], [1.452, 1.143, 12.767], [2.442, 7.147, 5.643], [4.506, 8.368, 6.342], [0.769, 9.697, 7.979], [0.193, 8.203, 5.88], [10.275, 8.113, 13.653], [7.109, 0.035, 12.19], [7.91, 7.113, 8.043], [4.909, 0.551, 8.931], [2.425, 9.118, 12.862], [7.689, 4.542, 8.614], [4.416, 2.023, 9.491], [3.37, 6.848, 8.175], [4.897, 9.608, 13.073], [9.512, 5.308, 10.904], [1.407, 10.177, 12.175], [0.958, 6.627, 23.288], [0.95, 2.625, 21.72], [0.958, 5.15, 21.904], [4.456, 1.373, 23.3], [10.101, 7.181, 18.194], [6.315, 10.236, 18.27], [2.708, 5.477, 23.72], [0.862, 2.923, 19.439], [4.54, 9.11, 17.982], [7.672, 8.648, 17.736], [6.206, 4.036, 22.194], [6.208, 0.225, 23.726], [0.954, 1.37, 23.3], [7.954, 10.404, 21.906], [8.015, 0.846, 18.076], [2.624, 6.956, 18.738], [2.73, 9.072, 20.187], [9.706, 9.118, 19.899], [6.221, 4.953, 18.352], [4.394, 2.414, 19.648], [7.957, 6.626, 23.291], [4.453, 7.874, 21.712], [0.956, 10.405, 21.898], [9.459, 5.109, 17.993], [2.705, 2.667, 23.674], [7.951, 2.626, 21.714], [7.912, 5.994, 19.093], [9.946, 0.118, 18.164], [6.209, 7.916, 23.668], [7.956, 1.375, 23.298], [4.457, 10.401, 21.911], [2.706, 4.035, 22.198], [9.679, 3.981, 20.022], [0.579, 1.737, 17.635], [2.54, 1.713, 16.34], [6.294, 8.919, 19.977], [6.206, 9.288, 22.196], [9.705, 9.291, 22.184], [9.296, 7.896, 16.231], [3.108, 10.488, 17.288], [9.819, 1.468, 19.758], [4.457, 6.621, 23.295], [2.7, 7.919, 23.665], [9.699, 2.671, 23.676], [7.952, 7.876, 21.705], [1.15, 8.089, 19.4], [5.008, 3.163, 17.805], [9.707, 5.481, 23.718], [4.456, 5.15, 21.905], [3.355, 9.771, 15.345], [9.707, 7.922, 23.655], [4.296, 7.862, 19.57], [4.453, 2.622, 21.715], [2.705, 9.287, 22.19], [6.118, 1.16, 19.696], [3.118, 1.108, 18.986], [8.756, 5.901, 16.288], [5.508, 5.678, 16.71], [8.066, 7.87, 19.534], [9.708, 0.227, 23.716], [6.206, 5.475, 23.719], [5.277, 6.218, 19.488], [9.624, 9.9, 16.35], [7.937, 2.361, 19.563], [2.702, 0.224, 23.719], [5.519, 2.679, 15.474], [7.956, 5.154, 21.903], [0.958, 7.876, 21.702], [6.203, 2.667, 23.669], [9.704, 4.038, 22.199], [6.217, 3.69, 20.084], [1.327, 9.554, 18.019], [7.942, 3.665, 17.972], [9.667, 1.252, 13.9], [9.148, 3.049, 12.426], [7.014, 8.013, 12.448], [0.044, 7.019, 12.501], [3.643, 4.843, 14.359], [7.906, 0.864, 10.011], [0.785, 4.344, 18.006], [3.117, 6.007, 16.452], [6.623, 4.715, 14.866], [0.495, 7.758, 15.07], [5.132, 0.908, 17.046], [1.199, 2.06, 16.384], [5.654, 6.101, 13.083], [2.725, 3.609, 20.06], [5.234, 2.287, 16.692], [3.041, 2.482, 14.042]]}, "structure_after_r2SCAN": {"cell_angstrom": [10.5, 10.5, 29.0], "elements": "O Si O O O Si Si Si Si O O Si O O Si O O Si O O O Si O O O O O Si Si Si O O O O O Si O Si O Si O O O Si Si O O O Si Si O O Si O Si O O O O O O Si O O Si O O O O O O Si Hf O O Hf O Hf O Hf O O Hf O Hf O O O O O Hf Hf Hf O O Hf O O O Hf O Hf O Hf O O O O Hf Hf Hf Hf O Hf O O O Hf O O O O O Hf O Hf O O O O Hf O O O O Hf O O O O O Hf O O O Sr O Sr O O Sr O Sr Sr O O B O O B Sr", "tags": "00010110100001111010110111100011010001011100000110011110100001100101011122221121112222111111222122112222111122111222211221212211111221112122221111111111111111111", "positions_angstrom": [[9.705, 2.914, 5.355], [5.353, 4.503, 6.766], [2.316, 9.972, 5.88], [3.548, 3.572, 11.452], [0.91, 6.389, 7.696], [10.238, 6.8, 10.847], [5.625, 0.224, 11.942], [0.956, 6.766, 6.097], [4.144, 6.047, 13.352], [6.154, 0.969, 7.962], [7.594, 1.298, 5.794], [10.492, 2.656, 8.506], [0.578, 3.699, 7.41], [3.955, 7.501, 14.15], [4.764, 2.762, 10.837], [1.125, 7.085, 10.039], [1.936, 10.037, 10.422], [9.18, 1.547, 6.132], [5.154, 10.381, 10.386], [6.654, 5.392, 6.387], [0.784, 2.662, 14.954], [3.672, 9.058, 13.846], [1.204, 1.643, 8.884], [10.584, 9.535, 12.603], [8.807, 8.162, 14.0], [5.054, 1.752, 12.093], [6.093, 3.699, 10.632], [7.882, 5.614, 7.392], [3.874, 9.891, 6.417], [2.011, 6.292, 8.882], [8.903, 7.662, 10.502], [6.548, 6.342, 10.076], [5.508, 2.968, 6.249], [3.134, 6.032, 11.995], [10.183, 0.298, 5.782], [0.75, 9.684, 6.346], [4.953, 0.424, 5.714], [7.567, 7.592, 9.523], [9.308, 1.839, 7.731], [2.479, 4.767, 11.244], [9.982, 0.054, 10.132], [1.098, 4.138, 11.799], [0.666, 5.363, 5.274], [6.073, 1.426, 6.396], [3.725, 6.947, 6.579], [9.153, 5.271, 6.548], [5.13, 4.514, 8.387], [2.367, 4.914, 9.621], [10.028, 3.892, 11.33], [10.303, 4.247, 6.089], [4.221, 5.457, 6.122], [9.849, 3.028, 9.928], [0.839, 0.094, 9.349], [6.973, 9.012, 9.628], [6.333, 4.826, 9.49], [3.804, 10.355, 7.981], [1.538, 1.138, 12.565], [2.442, 7.147, 5.643], [4.506, 8.368, 6.342], [0.769, 9.697, 7.979], [0.193, 8.203, 5.88], [10.381, 8.155, 13.447], [7.192, 0.122, 12.121], [7.91, 7.113, 8.043], [4.909, 0.551, 8.931], [2.54, 9.117, 12.723], [7.689, 4.542, 8.614], [4.397, 2.025, 9.456], [3.37, 6.848, 8.175], [5.0, 9.667, 13.018], [9.629, 5.327, 10.673], [1.531, 10.16, 12.008], [1.309, 6.88, 22.868], [1.301, 2.877, 21.299], [1.309, 5.403, 21.484], [4.807, 1.626, 22.88], [10.341, 7.378, 17.982], [6.581, 10.448, 17.94], [3.059, 5.729, 23.3], [1.303, 3.036, 19.05], [4.795, 9.383, 17.654], [7.944, 8.847, 17.376], [6.557, 4.289, 21.774], [6.559, 0.477, 23.306], [1.306, 1.622, 22.879], [8.305, 10.656, 21.485], [8.264, 1.054, 17.739], [2.85, 7.177, 18.408], [3.071, 9.341, 19.757], [10.007, 9.383, 19.53], [6.648, 5.144, 17.82], [4.703, 2.656, 19.247], [8.308, 6.878, 22.87], [4.804, 8.126, 21.292], [1.307, 10.658, 21.478], [9.873, 5.282, 17.714], [3.056, 2.919, 23.254], [8.302, 2.879, 21.294], [8.193, 6.194, 18.737], [10.191, 0.327, 17.793], [6.56, 8.168, 23.247], [8.306, 1.627, 22.878], [4.808, 10.654, 21.491], [3.057, 4.287, 21.778], [10.07, 4.199, 19.624], [0.767, 1.946, 17.242], [2.778, 1.962, 16.062], [6.602, 9.088, 19.579], [6.557, 9.54, 21.775], [10.056, 9.543, 21.764], [9.475, 8.049, 15.971], [3.303, 10.723, 17.033], [10.133, 1.683, 19.397], [4.808, 6.873, 22.875], [3.051, 8.171, 23.245], [10.05, 2.923, 23.256], [8.303, 8.128, 21.285], [1.446, 8.342, 19.065], [5.194, 3.483, 17.382], [10.058, 5.734, 23.298], [4.806, 5.402, 21.484], [3.42, 9.925, 15.162], [10.058, 8.174, 23.235], [4.586, 8.041, 19.161], [4.804, 2.875, 21.295], [3.056, 9.54, 21.77], [6.375, 1.36, 19.363], [3.131, 1.544, 18.706], [9.164, 6.028, 16.012], [6.133, 5.717, 16.097], [8.422, 8.06, 19.156], [10.058, 0.479, 23.296], [6.558, 5.727, 23.298], [5.346, 6.338, 18.696], [9.845, 10.106, 15.986], [8.268, 2.575, 19.187], [3.053, 0.477, 23.299], [5.835, 2.794, 15.123], [8.307, 5.406, 21.482], [1.31, 8.128, 21.281], [6.554, 2.92, 23.249], [10.055, 4.291, 21.779], [6.551, 3.919, 19.645], [1.558, 9.801, 17.678], [8.353, 3.827, 17.586], [9.813, 1.242, 13.702], [9.121, 3.306, 12.485], [6.95, 8.037, 12.441], [0.085, 6.944, 12.412], [3.602, 4.898, 14.316], [7.952, 0.775, 9.898], [1.219, 4.497, 17.629], [3.521, 5.515, 16.642], [7.205, 4.61, 14.303], [0.653, 7.936, 14.841], [5.304, 1.191, 16.837], [1.414, 2.247, 16.025], [5.702, 6.0, 12.939], [3.109, 3.948, 19.661], [5.465, 2.52, 16.342], [3.079, 2.58, 13.762]]}, "run_times": ["melt and quench of 2 cells with the learned potential PET-MAD, 64 runs (161 atoms): 2,542 to 6,473 s each on 4 vCPUs (AMD EPYC, Intel Xeon).", "r²SCAN relaxation, 127 runs (161 atoms): 115 to 875 s each on 16 vCPUs (AMD EPYC, Intel Xeon).", "HSE06 single point, 4 runs (161 atoms): 391 to 465 s each on 16 vCPUs (AMD EPYC)."]}